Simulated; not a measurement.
{"formula": "La2GaSi", "space_group": "Amm2", "property": "electric field gradients and quadrupole couplings", "method": {"name": "r²SCAN", "program": "dft", "known_error": "In our tests on 74 crystals, none a known magnet or with a U, 83 quadrupole couplings lay typically 10% from the measured ones, but small ones can be far off, and in four salts with nearly degenerate d orbitals Fe's Mössbauer splittings were mostly 1.6 to 3 times too large."}, "notes": ["The gradients are for atoms at rest. Vzz is the tensor's principal value of largest size. A coupling is the size of eQVzz/h, for the isotope's tabulated quadrupole moment Q (Stone, IAEA, INDC(NDS)-0833, 2021). A site's number counts its element's sites in the structure's order.", "The gradients are those of the magnetic state, whose order, uneven filling of the orbitals or slight distortion can give a site a gradient or an asymmetry that the structure's symmetry forbids. Where it makes a site's atoms differ, the largest is given. An NQR line leaves out the hyperfine field of that order, which would split it.", "The remaining notes are on the crystal's structure and ground state.", "r²SCAN can give a metal moments that are too large, or that the real one lacks, and can choose the wrong order."], "caution": "Some of these results are doubtful; see the notes after them.", "structure": {"cell": {"a": 4.14, "b": 4.57, "c": 11.452}, "sites": [["La", "2a", 0, 0, 0], ["La", "2b", 0.5, 0, 0.2835], ["Ga", "2a", 0, 0, 0.7074], ["Si", "2b", 0.5, 0, 0.5739]], "relaxed_in": "r²SCAN", "starting_structure": "a guess, made by putting other elements into a structure that a learned potential had relaxed, and scaling its cell"}, "values": {"sites": {"La1": {"Vzz_1e21_V_per_m2": -3.34, "asymmetry": 0.56, "isotope": "139La", "quadrupole_coupling_size_MHz": 16.6, "highest_NQR_line_MHz": 3.45}, "La2": {"Vzz_1e21_V_per_m2": -3.12, "asymmetry": 0.42, "isotope": "139La", "quadrupole_coupling_size_MHz": 15.5, "highest_NQR_line_MHz": 3.27}, "Ga": {"Vzz_1e21_V_per_m2": 4.35, "asymmetry": 0.98, "isotope": "69Ga", "quadrupole_coupling_size_MHz": 18.0, "highest_NQR_line_MHz": 10.3}, "Si": {"Vzz_1e21_V_per_m2": -2.14, "asymmetry": 0.8}}}, "ground_state": {"method": "r²SCAN", "program": "dft", "energy_above_hull_meV_per_atom": 0, "magnetic_order": "ferromagnetic", "kind_of_order_is_decided_in_this_method": false}, "notes_on_the_results": {"notes": ["By Löwdin's projections, Ga's p orbital along the axis of Vzz holds 0.68 electrons, and the two across it 0.84 each on average. These counts move charge from anions to cations, so they compare only between sites with like neighbours, and to about 0.03 electron. In our tests an imbalance of under 0.2 electron followed the gradient poorly.", "At La1, La2 and Si, a coarser mesh of k-points may change the gradient by up to a quarter, or by 0.04 × 10²¹ V/m² where it is small.", "Where the asymmetry is near 1, Vzz's sign and axis say little.", "The remaining notes are on the crystal's structure and ground state.", "The magnetic order is undecided, since a rougher run with opposed spins, which are slight within the atomic spheres, ended near or below parallel spins and wasn't followed up."]}, "run_times": {"this_property": ["r²SCAN single point with electric field gradients, 2 runs (4 atoms, spin-polarised): 1.8 min (3,600 k-points) and 5.8 min (9,600 k-points) on 16 vCPUs (Intel Xeon).", "r²SCAN single point (4 atoms, 1,944 k-points, spin-polarised): 92 s on 16 vCPUs (Intel Xeon).", "Together these used 2.4 vCPU-hours."]}}